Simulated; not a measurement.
{"formula": "Y2AuSn", "space_group": "Amm2", "property": "orbital make-up of the electronic states", "method": {"name": "r²SCAN, with Löwdin's projections of the states", "program": "our DFT code", "known_error": "In our tests on 61 crystals, our DFT code and VASP agreed within 0.05 eV on a centre and 1 point on a share nine times in ten, but another choice of orbitals often changes a share by 10 to 60% of itself, and typically moves a centre by 0.1 eV, or by 0.3 for an early metal's d and 0.7 for a metal's p."}, "notes": ["Our DFT code projects the states on free atoms' orbitals, made orthogonal by Löwdin's method, and our own script averages over energy, so counts and shares are approximate.", "A shell's centre is the mean energy of the middle 80% of its filled states, over all its element's atoms, and its marks are the means around their 10% and 90% points. Its count includes its share of the bonds, so a formally empty shell has one too.", "Energies are from the Fermi level, and states are counted down to −12 eV, or −17 for Y 4d, Sn 5s and Sn 5p. A shell may have gaps between its marks, so its centre is a mean and needn't be a level. Weight in a distant band can pull a mark far out, and the centre too.", "Densities of states are of both spins, and are converged to about 5%, except beside narrow peaks and in dips. Those at the Fermi level are averaged over about 0.1 eV, so beside a steep edge they take in its tail.", "The rest of the states lies in shells that aren't named, such as most elements' outer s, or in no orbital, as between the atoms. Most metals' empty p shells aren't projected on, so their neighbours' counts and shares take in part of that weight.", "The d shell of Y is wide enough to take in part of the neighbours' states, so its weight in the filled states and at the Fermi level can be too high.", "These states are calculated without spin–orbit coupling, which would split Au 5d and Sn 5p."], "structure": {"cell": {"a": 4.394, "b": 4.221, "c": 11.234}, "sites": [["Y", "2a", 0, 0, 0], ["Y", "2b", 0.5, 0, 0.2804], ["Au", "2a", 0, 0, 0.7341], ["Sn", "2b", 0.5, 0, 0.562]], "relaxed_in": "r²SCAN", "starting_structure": "a calculated one from the Open Quantum Materials Database"}, "values": {"filled_shells": {"Y 4d": {"electrons_per_atom": 2.0, "centre_eV": -2.17, "lower_mark_eV": -5.9, "upper_mark_eV": -0.4}, "Au 5d": {"electrons_per_atom": 9.5, "centre_eV": -5.0, "lower_mark_eV": -5.3, "upper_mark_eV": -4.4}, "Sn 5s": {"electrons_per_atom": 1.4, "centre_eV": -7.64, "lower_mark_eV": -8.6, "upper_mark_eV": -4.0}, "Sn 5p": {"electrons_per_atom": 3.3, "centre_eV": -2.19, "lower_mark_eV": -5.1, "upper_mark_eV": -0.7}}, "states_at_the_fermi_level_per_eV_per_atom": 0.35, "mean_states_per_eV_per_atom_in_ranges_from_the_fermi_level": {"−1.5 to 0 eV": 0.66, "−0.3 to 0 eV": 0.4, "0 to 0.3 eV": 0.46, "0 to 1.5 eV": 0.69}, "shares_at_the_fermi_level_percent": {"Y 4d": 68, "Sn 5p": 9, "Au 5d": 3, "the rest": 20}, "states_at_the_fermi_level_per_eV_per_atom_of_its_element": {"Y 4d": 0.47, "Au 5d": 0.047, "Sn 5s": 0.006, "Sn 5p": 0.12}}, "ground_state": {"method": "r²SCAN", "program": "our DFT code", "energy_above_hull_meV_per_atom": 17, "magnetic_order": "none"}, "notes_on_the_results": {"notes": ["Within 1.5 eV of the Fermi level the density of states, per eV and atom and averaged over about 0.1 eV, is highest (1.11) at +0.45 eV. It stays above half of that from +0.23 to +1.18 eV. Within 1.5 eV of the Fermi level it is lowest (0.34) at +0.05 eV."]}, "run_times": {"this_property": ["Our DFT code, r²SCAN single point with density of states (4 atoms, 648 k-points, 4,335-point k-mesh for the density of states): 22 s on 16 vCPUs (AMD EPYC)."]}}